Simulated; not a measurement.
{"formula": "BiScWO6", "space_group": "P-31c", "property": "band gap under pressure", "method": {"name": "r²SCAN, from cells of slightly less and more volume with the shape and atoms relaxed, at 0 K", "program": "dft", "known_error": "In our tests of r²SCAN on nine mostly stiff crystals without moments, the gap's dE/d ln V was on average 1.0 eV from the measured one and its dE/dP 7 meV per GPa, though a soft crystal's error per GPa can be many times that."}, "notes": ["The slopes leave out spin–orbit coupling, which can change them.", "The remaining notes are on the crystal's structure and ground state.", "The gap in r²SCAN is typically 20 to 30% too narrow, by our tests.", "With spin–orbit coupling a gap in r²SCAN is usually too narrow, so it needn't be nearer the real one than the gap without."], "values": {"gap_slope_with_pressure_meV_per_GPa": -35.9, "gap_slope_with_log_volume_eV": 4.84, "least_direct_gap_slope_with_log_volume_eV": 3.96, "hydrostatic_bulk_modulus_GPa": 135}, "structure": {"cell": {"a": 5.317, "c": 9.769}, "sites": [["Bi", "2b", 0, 0, 0], ["Sc", "2c", "1/3", "2/3", 0.25], ["W", "2d", "2/3", "1/3", 0.25], ["O", "12i", 0.0239, 0.377, 0.6402]], "relaxed_in": "r²SCAN", "starting_structure": "a calculated one from the Alexandria database"}, "ground_state": {"method": "r²SCAN", "program": "dft", "energy_above_hull_meV_per_atom": 41, "band_gap_eV": 1.82, "band_gap_with_spin_orbit_eV": 1.57, "magnetic_order": "none"}, "notes_on_the_results": {"notes": ["With 2% less and more volume (steps of 0.02 in ln V), and the shape and atoms relaxed, the pressure changes by +2.80 and −2.59 GPa, which is a bulk modulus of 135 GPa. Each 1% of volume changes a by 0.19% and c by 0.63%.", "The r²SCAN gap changes by −98 meV when squeezed and by +95 meV when stretched, so dE/d ln V is 4.84 eV and dE/dP is −35.9 meV per GPa.", "The least direct gap changes by −81 meV when squeezed and by +78 meV when stretched, so its dE/d ln V is 3.96 eV and its dE/dP is −29.4 meV per GPa."]}, "run_times": {"this_property": ["r²SCAN relaxation in a fixed cell, 5 runs (18 atoms, 196 k-points): from 8 s (1 step) to 14 s (4 steps) on 16 vCPUs (AMD EPYC), summing to 54 s.", "r²SCAN single point with band energies, 3 runs (18 atoms, 48 k-points, bands at 31 k-points): 13 to 15 s each on 4 vCPUs (AMD EPYC), summing to 42 s.", "Together these used 17 vCPU-minutes."]}}